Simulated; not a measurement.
{"formula": "Li2CdPb", "space_group": "F-43m", "property": "electron–phonon coupling and superconductivity", "method": {"name": "An attempt at harmonic phonons and their coupling to the electrons by linear response in PBEsol, with spin–orbit coupling", "program": "dft", "known_error": "In our tests on 11 heavy superconductors it gave 0.4 to 3.4 times the measured transition temperatures, and typically 0.8 times."}, "notes": ["The second relaxation has no spin–orbit coupling.", "It's in PBEsol since we don't run r²SCAN's linear response with spin–orbit coupling."], "values": {"electron_phonon_coupling_lambda": null, "superconducting_temperature_K": null}, "structure": {"cell": {"a": 6.917}, "sites": [["Li", "4a", 0, 0, 0], ["Li", "4c", 0.25, 0.25, 0.25], ["Cd", "4b", 0.5, 0.5, 0.5], ["Pb", "4d", 0.75, 0.75, 0.75]], "relaxed_in": "r²SCAN", "starting_structure": "a calculated one from the Materials Project"}, "ground_state": {"method": "r²SCAN", "program": "dft", "energy_above_hull_meV_per_atom": 11, "magnetic_order": "none"}, "notes_on_the_results": {"notes": ["No value is given. In PBEsol it has an imaginary harmonic phonon, of 2.7i meV at q = (1, 0, 0) in the reciprocal axes of the cell that is given. The crystal may distort, or be held by its atoms' own motion, or the functional may be wrong. A mode this small can also come from too few k-points. Over the two modes of that frequency, Li has 63% of the atoms' mean square displacement, Cd 21% and Pb 16%. Of the mean square motion between Li and its nearest neighbours (Li, Pb and Cd), 1% is along the bonds and the rest across them. For the linear response, the crystal was first relaxed again in PBEsol, where its volume is 2.1% smaller."]}, "run_times": {"this_property": ["PBEsol single point (4 atoms, 5×5×5 k-mesh): 5 s on 4 vCPUs (Intel Xeon).", "PBEsol relaxation, 2 runs (4 atoms, 5 steps): 7 s (8×8×8 k-mesh) and 19 s (14×14×14 k-mesh) on 4 vCPUs (Intel Xeon).", "PBEsol+SOC DFPT electron–phonon coupling with its ground state, Boltzmann resistivity and Eliashberg equations, stopped early after an imaginary phonon (4 atoms, 432 k-points, 16-point q-mesh): 2.8 min on 16 vCPUs (Intel Xeon).", "Together these used 47 vCPU-minutes."]}}